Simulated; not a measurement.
{"formula": "MoOF3", "space_group": "Cm", "property": "magnetic ordering temperature, exchange couplings and magnons", "method": {"name": "r²SCAN+U+rVV10 (U = 2.7 eV on Mo) fit to collinear orders' energies, with a classical Monte Carlo", "program": "The DFT code and UppASD 6.0.2", "known_error": "On oxides and fluorides with a U it was mostly too low, and came within a quarter of the measured ordering temperature for 7 of 9 in our first test but only 1 of 11 in a second, where it gave 0.1 to 2 times the measured one, and it was far too high for a ferromagnetic iodide."}, "notes": ["The couplings are from the energies of collinear orders, with the relaxed crystal held. 21 runs were made, in cells of up to 40 atoms. The k-meshes have 16 to 40 points.", "The magnons are from linear spin-wave theory without anisotropy.", "The Curie–Weiss temperature is much rougher than an ordering temperature, and can have the wrong sign where couplings compete.", "A coupling's neighbours are the number of such pairs that an atom of its first site has, on average.", "With the same couplings, quantum spins S would have mean-field and Curie–Weiss temperatures (S + 1)/S times as large as these classical ones.", "With a U the couplings and magnons may still be too strong. Classical spins order too low, which can hide that in the temperature.", "An element's sites are numbered as they come in the structure.", "The remaining notes are on the crystal's structure and ground state.", "r²SCAN+U+rVV10 can choose the wrong magnetic order, or give one to a crystal that really has none.", "With a U, an order of the d orbitals can distort a crystal far more than it really does."], "caution": "Some of these results are doubtful; see the notes after them.", "structure": {"cell": {"a": 5.554, "b": 8.031, "c": 5.56, "beta": 90.1}, "sites": [["Mo", "2a", 0, 0, 0], ["Mo", "2a", 0.4527, 0, 0.501], ["O", "2a", 0.1994, 0, 0.2407], ["O", "2a", 0.2005, 0, 0.7599], ["F", "2a", 0.7046, 0, 0.2515], ["F", "2a", 0.7093, 0, 0.7652], ["F", "4b", 0.4223, 0.2769, 0.0099], ["F", "4b", 0.4543, 0.2342, 0.5099]], "relaxed_in": "r²SCAN+U+rVV10 (U = 2.7 eV on Mo)", "starting_structure": "a calculated one from the Alexandria database"}, "values": {"neel_temperature_K": 58, "mean_field_temperature_K": 117, "curie_weiss_temperature_K": -114, "model_keeps_the_order": true, "magnon_bandwidth_meV": 31, "fastest_magnon_speed_km_per_s": 22, "slowest_magnon_speed_km_per_s": 1.9, "mean_spins_with_what_they_induce_μB": {"Mo2": 2.0}, "chief_couplings": [{"pair": "Mo2–Mo2", "distance_Å": 4.88, "neighbours": 2, "spins": "opposed", "J_meV": -0.17}, {"pair": "Mo2–Mo2", "distance_Å": 5.56, "neighbours": 2, "spins": "opposed", "J_meV": -10.8}, {"pair": "Mo2–Mo2", "distance_Å": 5.56, "neighbours": 2, "spins": "opposed", "J_meV": -4.0}, {"pair": "Mo2–Mo2", "distance_Å": 7.85, "neighbours": 2, "spins": "parallel", "J_meV": 0.23}]}, "ground_state": {"method": "r²SCAN+U+rVV10", "program": "dft", "energy_above_hull_meV_per_atom": 2, "magnetic_order": "antiferromagnetic"}, "notes_on_the_results": {"notes": ["They are fitted to E = −Σ J e·e over pairs of unit vectors, so a positive J favours parallel spins. There are 10 couplings, out to 9.2 Å, which take in those of longer bonds. Of the couplings, 6 are too small to tell from none, and taken as none. The fit has no separate term for 2 bonds within that reach. The fit misses the energies by 0.22 meV per spin, where those energies span 30 meV per spin.", "All of one atom's couplings add up to: Mo2 +30.3 meV. In such a sum each counts as positive where it favours this order. In the model, parallel spins lie 30 meV per spin above this order, with the structure held.", "In the model this order is stable against every small turn, so no spiral, canting or other order lies lower.", "In one direction its order has next to no stiffness, since its layers or chains are hardly coupled or since couplings cancel, and a lone layer or chain of such spins never quite orders. So the Monte Carlo's figure is only an estimate: the temperature at which the order spreads across the finite sample that was simulated, or across one of its layers. Whether and where the real crystal orders would depend on its anisotropy and on quantum fluctuations, which are left out.", "The remaining notes are on the crystal's structure and ground state.", "The crystal's relaxation began in space group Cmcm with 10 atoms in the primitive cell, and didn't keep that symmetry.", "The gap in r²SCAN+U+rVV10 may be too narrow, but a U on Mo or W can also open a gap in a crystal that is really a metal."]}, "run_times": {"this_property": ["r²SCAN+U+rVV10 single point, 21 runs (spin-polarised): from 16 s (20 atoms, 40 k-points) to 58 s (40 atoms, 3×3×3 k-mesh) on 16 vCPUs (AMD EPYC), summing to 14 min.", "UppASD, classical Heisenberg Monte Carlo temperature scan with the model's ground state and spin waves (2 spins and 8 couplings per cell, supercells of some thousands of spins): 25 s on 16 vCPUs (AMD EPYC).", "Together these used 3.9 vCPU-hours."]}}